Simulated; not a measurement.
{"formula": "MgHf4Zn", "space_group": "P4/mmm", "property": "plasma frequency and Fermi velocity", "method": {"name": "r²SCAN", "program": "The DFT code and BoltzTraP2 26.3.1", "known_error": "In our tests on 28 metals, its plasma frequencies missed the measured ones by 13% in the median and were mostly too high, most of all in the magnets Fe and FeSn, at 1.7 and 2.6 times the measured."}, "notes": ["BoltzTraP2 interpolated the bands from 396 irreducible k-points. The sums over the Fermi surface are at 300 K, without spin–orbit coupling. The plasma frequency is Drude's, unscreened. All electrons are taken to have one mean free path λ, which isn't calculated. Correlations that make electrons heavier are left out."], "values": {"plasma_frequency_eV": 3.52, "rms_fermi_velocity_1e5_m_per_s": 3.65, "resistivity_times_mean_free_path_1e-16_ohm_m2": 15.5, "lowest_plasma_frequency_eV": 2.66, "highest_plasma_frequency_eV": 3.88, "resistivity_times_mean_free_path_along_best_axis_1e-16_ohm_m2": 12.8, "resistivity_times_mean_free_path_along_worst_axis_1e-16_ohm_m2": 26.9}, "structure": {"cell": {"a": 3.189, "c": 12.385}, "sites": [["Mg", "1a", 0, 0, 0], ["Hf", "2g", 0, 0, 0.3558], ["Hf", "2h", 0.5, 0.5, 0.1883], ["Zn", "1d", 0.5, 0.5, 0.5]], "relaxed_in": "r²SCAN", "starting_structure": "a calculated one from the Alexandria database"}, "ground_state": {"method": "r²SCAN", "program": "dft", "energy_above_hull_meV_per_atom": 21, "magnetic_order": "none"}, "notes_on_the_results": {"notes": ["The plasma frequency is 3.88 eV in the ab plane and 2.66 along c, with a root mean square of 3.52. On their own k-mesh, these sums have 0.75 states per eV and atom at the Fermi level.", "The resistivity times λ is 12.8 × 10⁻¹⁶ Ω m² in the ab plane and 26.9 along c, with a harmonic mean of 15.5."]}, "run_times": {"this_property": ["r²SCAN single point with band energies, 2 runs (6 atoms, 392 k-points): 15 s (bands at 72 k-points) and 21 s (bands at 180 k-points) on 4 vCPUs (AMD EPYC).", "r²SCAN single point with band energies, 3 runs (6 atoms, 392 k-points): from 12 s (bands at 320 k-points) to 13 s (bands at 396 k-points) on 16 vCPUs (AMD EPYC), summing to 38 s.", "BoltzTraP2, band interpolation and Boltzmann transport, 3 runs (6 atoms, 5 bands): from 4 s (180 irreducible k-points) to 8 s (72 irreducible k-points) on 4 vCPUs (AMD EPYC), summing to 17 s.", "Together these used 14 vCPU-minutes."]}}